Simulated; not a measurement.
{"formula": "KNbBr6", "space_group": "C2/c", "property": "spin–orbit splittings at the band edges", "method": {"name": "r²SCAN with spin–orbit coupling", "program": "dft", "known_error": "In our tests on 11 semiconductors with no atom heavier than tellurium, r²SCAN's split-off energies were typically 5% under the measured ones (in Carrier and Wei, arXiv:cond-mat/0403409), while its gaps are usually too narrow, and its spin splittings have had only one test against measurement (Sakano et al., arXiv:1205.3005)."}, "notes": ["The bands, and so the gap, were made self-consistent with spin–orbit coupling, with no atom moved.", "The crystal has an inversion, which with time reversal keeps every level twofold, so no band's spins are split.", "Coordinates of k are in the reciprocal axes of the conventional cell.", "The remaining notes are on the crystal's structure and ground state.", "The gap of a halide in r²SCAN+rVV10 is typically 25 to 35% too narrow, by our tests."], "values": {"r²SCAN_gap_without_the_coupling_eV": 1.67, "r²SCAN_gap_with_the_coupling_eV": 1.57, "valence_top_at": "Γ", "conduction_bottom_at": "zone-boundary point k = (1, 0, 0)", "valence_spin_splitting_meV": 0, "valence_spin_splitting_coefficient_α_eV_Å": 0, "conduction_spin_splitting_meV": 0, "conduction_spin_splitting_coefficient_α_eV_Å": 0}, "structure": {"cell": {"a": 10.28, "b": 8.915, "c": 11.183, "beta": 93.73}, "sites": [["K", "4e", 0, 0.5192, 0.25], ["Nb", "4c", 0.25, 0.25, 0], ["Br", "8f", 0.0253, 0.1739, 0.9207], ["Br", "8f", 0.1831, 0.4762, 0.5039], ["Br", "8f", 0.1851, 0.2126, 0.2135]], "relaxed_in": "r²SCAN+rVV10", "starting_structure": "a guess, made by putting other elements into another crystal's structure, and relaxing or resizing it with learned potentials"}, "ground_state": {"method": "r²SCAN+rVV10", "program": "dft", "energy_above_hull_meV_per_atom": 0, "magnetic_order": "none"}, "notes_on_the_results": {"notes": ["Without the coupling, neither edge is a threefold level that lies clear of the other bands, so no split-off energy is given."]}, "run_times": {"this_property": ["r²SCAN single point (16 atoms, 18 k-points): 13 s on 4 vCPUs (Intel Xeon).", "r²SCAN single point (16 atoms, 96 k-points): 10 s on 16 vCPUs (Intel Xeon).", "r²SCAN single point with band energies, 3 runs (16 atoms, 18 k-points): from 6 s (bands at 25 k-points) to 29 s (bands at 55 k-points) on 16 vCPUs (Intel Xeon), summing to 60 s.", "r²SCAN+SOC single point with band energies (16 atoms, 18 k-points, with a search for the band edges over many further k-points): 13 s on 16 vCPUs (Intel Xeon).", "Together these used 23 vCPU-minutes."]}}